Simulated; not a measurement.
{"material": "amorphous SiO₂/largely crystalline HfO₂ with an oxide layer of 75% Ta and 25% Pr", "family": "dipole layers between amorphous silica and largely crystalline hafnia", "design": {"dopant": "Pr", "codopant": "Ta", "share": 75}, "added_cations_1e14_per_cm2": {"Pr": 1.81, "Ta": 5.44}, "method": "Learned potentials made this structure. NEP89 quenched the two films, and PET-MAD relaxed them, and then, with every mass set to 25 u, melted the middle of the stack at 5000 K, held it at 3200 K for 4.5 ps, cooled it to 1400 K in 9 ps and then to 100 K, and relaxed it. r²SCAN in our DFT code at 500 eV (PAW, Γ point, dipole correction) then relaxed it for up to 12 steps, towards 0.12 eV/Å. Atoms tagged 0 stayed where the potentials put them, and those tagged 2 moved as one body. The undoped stacks' and crystalline oxides' values were calculated beforehand in our DFT code, with the same PAW files. A threshold shift is the vacuum step of a blank, which is the same stack with a layer of HfO₂, less this stack's. The learned potential is poor for open 4f shells, so it melted La in place of Pr, and only the DFT relaxation tells the two apart. There Pr is trivalent, with its 4f electrons held in the core, so their levels are left out of the gap.", "check_against_measurements": "This method missed its check: for six elements, differences between mean shifts were 0.32 V off, where 0.25 was allowed and predicting no change gives 0.44. That supports a large change's direction, and not its size. The other quantities are unchecked. No measured shift was compared for Pr.", "limits": "There is no silicon channel, gate metal or fixed charge, and the layer was put at the interface by hand. The potentials have no explicit long-range electrostatics. PET-MAD's energies favour large dipoles more than r²SCAN's do, so it probably exaggerates differences between layers. The slab's free faces can set its gap. The melt's height is fixed by an assumed volume for each oxide, which the added thickness mostly repeats.", "note": "This is one small glass. Its step scatters from glass to glass by 0.6 to 1.2 V, depending on the layer, so only the mean of many is a prediction. A state's shares are as our DFT code divides it among the atoms, and another division would give other shares.", "caution": "Some of these results are doubtful; see the notes after them.", "zero_of_the_shifts": "The blank only adds HfO₂ to HfO₂, which should shift nothing, yet its vacuum step lies 0.26 ± 0.05 V from that of the stack with no layer, for an unknown cause. So the zero of these shifts is unsure by about that much, and those from the blank were mostly more negative than the measured ones. This layer's mean shift is negative from the blank and positive from the stack with no layer, so the calculation doesn't show which way it moves a threshold.", "threshold_shift_of_all_cells_V": {"mean": -0.26, "standard_error": 0.074, "cells": 127, "mean_from_the_stack_with_no_layer": 0.009}, "r2SCAN": {"vacuum_step_hafnia_less_silica_eV": -1.771, "slab_gap_eV": 3.405, "highest_filled_state_shares": {"O": 0.94, "Si": 0.05, "Hf": 0.0, "Ta": 0.0, "Pr": 0.01}, "lowest_empty_state_shares": {"O": 0.35, "Si": 0.0, "Hf": 0.05, "Ta": 0.59, "Pr": 0.01}, "threshold_shift_V": -0.135, "largest_force_left_eV_per_angstrom": 0.105, "dopants": {"Pr": {"effective_coordination_number": 5.0, "oxygen_bond_angstrom": 2.381, "share_of_its_oxygens_on_Si": 0.4, "share_of_its_oxygens_on_Hf": 0.3}, "Ta": {"effective_coordination_number": 4.33, "oxygen_bond_angstrom": 1.896, "share_of_its_oxygens_on_Si": 0.22, "share_of_its_oxygens_on_Hf": 0.48}}, "Si_O_Si_bridges": 44, "oxygens_on_one_Si": 8, "O_O_bonds": 0}, "structure_from_the_learned_potentials": {"cell_angstrom": [10.5, 10.5, 30.0], "elements": "O O O O O Si O Si O O O O Si O Si O Si O Si O O O O Si O Si Si Si O Si O O O Si O Si Si O Si Si O O Si O O Si O Si O O O O O O O Si Si O O O O Si O O O O O O Si O O Si O Hf O O O O Hf Hf O O Hf O O Hf O O Hf O Hf O O O O O Hf O Hf O O O O O O O Hf O O O Hf Hf Hf O O Hf O Hf Hf O O O Hf Hf Hf O O O O O O Hf Hf Hf O O Hf O O O O O O Hf O O O Ta O O Ta O O O O Ta Ta Pr Pr Ta O O O Ta O O O O O O", "tags": "00010111010101100110000000010110111000000010110111001100010111111011110112222121121122112121222212112222122121122112121222111122211211121111121211111111111111111111111111", "positions_angstrom": [[1.98, 3.914, 8.076], [7.871, 2.614, 8.194], [5.545, 5.747, 6.698], [4.778, 7.721, 10.093], [4.013, 0.08, 6.118], [4.455, 1.762, 11.955], [7.282, 6.442, 11.6], [1.778, 4.676, 11.5], [9.98, 6.447, 5.316], [2.534, 4.042, 16.35], [4.756, 4.007, 8.466], [8.218, 0.031, 12.464], [0.583, 4.335, 8.806], [6.861, 9.601, 10.22], [3.923, 8.397, 11.315], [0.914, 9.46, 9.055], [7.845, 2.907, 6.579], [4.095, 2.308, 10.455], [2.14, 10.393, 9.638], [8.814, 4.104, 6.058], [8.344, 1.584, 5.743], [6.611, 7.559, 8.375], [1.002, 4.284, 5.662], [5.262, 9.753, 6.734], [1.362, 9.98, 6.542], [8.335, 0.04, 6.266], [10.143, 5.045, 6.157], [1.589, 1.547, 12.025], [5.351, 8.254, 6.11], [6.097, 8.1, 15.251], [1.362, 0.939, 10.563], [2.798, 0.661, 8.369], [1.745, 5.467, 12.877], [7.252, 0.382, 11.191], [5.132, 5.758, 12.978], [9.176, 7.733, 5.955], [5.084, 4.227, 6.896], [10.095, 8.07, 7.251], [2.203, 3.553, 6.488], [0.196, 9.522, 7.607], [6.27, 3.27, 6.328], [4.989, 9.603, 8.321], [5.632, 4.286, 12.466], [9.394, 0.018, 7.521], [8.153, 1.541, 10.441], [4.366, 3.856, 10.006], [2.123, 1.965, 6.183], [6.175, 7.033, 12.67], [0.397, 0.966, 12.945], [5.697, 4.279, 10.842], [6.756, 10.362, 6.605], [8.835, 9.25, 5.337], [2.749, 7.789, 12.155], [3.511, 7.633, 19.05], [10.26, 2.956, 8.978], [2.582, 0.539, 6.77], [6.294, 7.138, 6.828], [3.313, 9.717, 10.542], [7.734, 7.048, 6.147], [5.247, 8.344, 12.383], [8.482, 4.176, 10.456], [8.122, 5.022, 11.787], [8.878, 2.977, 17.3], [3.208, 4.752, 10.676], [5.824, 0.91, 11.807], [10.331, 5.324, 7.759], [4.749, 3.04, 12.966], [0.764, 5.05, 10.249], [8.711, 2.798, 9.558], [7.295, 0.138, 19.727], [3.7, 4.014, 6.08], [5.861, 8.65, 9.307], [7.856, 1.264, 14.968], [1.803, 7.32, 23.156], [5.3, 0.637, 24.684], [0.052, 0.95, 22.857], [5.299, 3.444, 24.622], [10.462, 3.998, 15.242], [8.803, 2.07, 23.151], [5.371, 1.011, 19.445], [0.052, 2.32, 19.001], [1.8, 0.637, 24.679], [3.631, 3.718, 20.497], [3.493, 1.296, 15.685], [5.304, 8.697, 24.63], [5.303, 7.321, 23.16], [6.77, 5.165, 18.478], [1.737, 9.941, 20.838], [3.553, 9.985, 24.255], [1.799, 7.456, 21.029], [0.054, 9.987, 24.253], [8.779, 2.324, 20.941], [3.552, 0.951, 22.864], [8.803, 5.884, 24.681], [5.298, 5.883, 24.684], [7.056, 8.729, 22.679], [1.54, 0.798, 19.355], [0.052, 6.203, 22.862], [8.718, 1.329, 18.935], [5.244, 7.518, 21.058], [1.801, 5.883, 24.677], [3.552, 6.204, 22.861], [1.799, 3.444, 24.616], [7.052, 6.205, 22.868], [7.962, 5.109, 15.82], [3.546, 3.473, 22.666], [0.05, 4.733, 24.246], [5.239, 10.027, 20.858], [0.052, 8.724, 22.676], [8.893, 4.855, 20.478], [0.042, 3.758, 20.509], [3.548, 4.734, 24.248], [5.301, 2.069, 23.155], [0.639, 4.765, 18.464], [5.413, 4.885, 20.709], [7.054, 9.987, 24.26], [5.264, 2.327, 21.017], [1.801, 2.069, 23.148], [6.942, 8.828, 20.552], [1.805, 8.695, 24.625], [8.801, 3.445, 24.62], [0.047, 3.475, 22.663], [1.891, 6.255, 19.333], [5.226, 6.434, 19.32], [0.088, 8.666, 20.558], [10.07, 10.378, 19.624], [7.05, 3.478, 22.669], [7.052, 0.954, 22.87], [8.804, 8.696, 24.633], [7.269, 8.516, 16.377], [4.771, 7.293, 15.562], [7.05, 4.734, 24.253], [7.194, 3.855, 20.598], [3.522, 9.006, 20.561], [8.76, 7.944, 21.007], [8.807, 0.638, 24.681], [0.54, 3.325, 17.102], [1.945, 2.276, 20.825], [1.793, 4.83, 20.793], [5.8, 0.765, 17.372], [1.242, 9.995, 17.596], [3.561, 8.727, 22.674], [0.345, 7.566, 18.863], [8.803, 7.323, 23.161], [1.997, 1.93, 17.562], [3.511, 0.128, 19.187], [1.918, 9.232, 15.045], [9.477, 5.398, 14.669], [0.279, 1.221, 15.521], [10.431, 6.797, 15.323], [3.756, 2.776, 16.831], [7.211, 4.124, 12.837], [5.807, 9.696, 14.893], [3.578, 5.138, 18.956], [6.597, 7.827, 18.924], [7.219, 3.952, 17.181], [6.975, 0.03, 16.165], [2.708, 7.023, 14.237], [9.76, 8.514, 16.94], [9.341, 0.501, 13.958], [1.463, 3.13, 11.91], [3.093, 1.115, 12.568], [9.452, 9.407, 14.717], [1.828, 0.275, 15.986], [6.975, 7.366, 14.046], [9.377, 5.386, 12.763], [8.568, 0.077, 17.314], [5.583, 3.416, 16.41], [4.152, 2.651, 18.732], [6.997, 2.641, 18.921]]}, "structure_after_r2SCAN": {"cell_angstrom": [10.5, 10.5, 30.0], "elements": "O O O O O Si O Si O O O O Si O Si O Si O Si O O O O Si O Si Si Si O Si O O O Si O Si Si O Si Si O O Si O O Si O Si O O O O O O O Si Si O O O O Si O O O O O O Si O O Si O Hf O O O O Hf Hf O O Hf O O Hf O O Hf O Hf O O O O O Hf O Hf O O O O O O O Hf O O O Hf Hf Hf O O Hf O Hf Hf O O O Hf Hf Hf O O O O O O Hf Hf Hf O O Hf O O O O O O Hf O O O Ta O O Ta O O O O Ta Ta Pr Pr Ta O O O Ta O O O O O O", "tags": "00010111010101100110000000010110111000000010110111001100010111111011110112222121121122112121222212112222122121122112121222111122211211121111121211111111111111111111111111", "positions_angstrom": [[1.98, 3.914, 8.076], [7.871, 2.614, 8.194], [5.545, 5.747, 6.698], [4.774, 7.695, 10.051], [4.013, 0.08, 6.118], [4.494, 1.724, 11.939], [7.277, 6.407, 11.518], [1.781, 4.645, 11.494], [9.98, 6.447, 5.316], [2.588, 3.777, 16.229], [4.756, 4.007, 8.466], [8.266, -0.062, 12.399], [0.583, 4.335, 8.806], [6.869, 9.575, 10.204], [3.923, 8.355, 11.274], [0.914, 9.46, 9.055], [7.845, 2.907, 6.579], [4.128, 2.267, 10.442], [2.149, 10.377, 9.628], [8.814, 4.104, 6.058], [8.344, 1.584, 5.743], [6.611, 7.559, 8.375], [1.002, 4.284, 5.662], [5.262, 9.753, 6.734], [1.362, 9.98, 6.542], [8.335, 0.04, 6.266], [10.143, 5.045, 6.157], [1.631, 1.526, 12.004], [5.351, 8.254, 6.11], [6.15, 7.927, 15.197], [1.382, 0.932, 10.546], [2.798, 0.661, 8.369], [1.712, 5.4, 12.89], [7.277, 0.348, 11.162], [5.131, 5.715, 12.924], [9.176, 7.733, 5.955], [5.084, 4.227, 6.896], [10.095, 8.07, 7.251], [2.203, 3.553, 6.488], [0.196, 9.522, 7.607], [6.27, 3.27, 6.328], [4.989, 9.603, 8.321], [5.664, 4.244, 12.444], [9.394, 0.018, 7.521], [8.168, 1.518, 10.429], [4.375, 3.822, 10.001], [2.123, 1.965, 6.183], [6.18, 6.979, 12.597], [0.462, 0.914, 12.935], [5.716, 4.229, 10.824], [6.756, 10.362, 6.605], [8.835, 9.25, 5.337], [2.753, 7.7, 12.072], [3.562, 7.314, 18.897], [10.26, 2.956, 8.978], [2.582, 0.539, 6.77], [6.294, 7.138, 6.828], [3.313, 9.691, 10.535], [7.734, 7.048, 6.147], [5.249, 8.289, 12.342], [8.485, 4.152, 10.433], [8.141, 5.017, 11.748], [8.96, 2.766, 17.188], [3.221, 4.706, 10.694], [5.864, 0.872, 11.809], [10.331, 5.324, 7.759], [4.794, 2.995, 12.957], [0.776, 5.044, 10.249], [8.719, 2.781, 9.548], [7.352, -0.186, 19.564], [3.7, 4.014, 6.08], [5.859, 8.644, 9.296], [7.908, 1.169, 14.876], [1.863, 6.982, 22.996], [5.361, 0.299, 24.524], [0.113, 0.612, 22.698], [5.36, 3.106, 24.462], [10.523, 3.823, 15.117], [8.864, 1.732, 22.991], [5.431, 0.697, 19.305], [0.125, 1.97, 18.832], [1.861, 0.299, 24.519], [3.706, 3.408, 20.352], [3.594, 1.08, 15.549], [5.364, 8.359, 24.47], [5.364, 6.983, 23.0], [6.9, 4.89, 18.415], [1.784, 9.611, 20.672], [3.614, 9.648, 24.095], [1.854, 7.124, 20.872], [0.114, 9.65, 24.094], [8.845, 1.99, 20.786], [3.612, 0.613, 22.704], [8.863, 5.546, 24.521], [5.358, 5.545, 24.524], [7.117, 8.391, 22.519], [1.6, 0.466, 19.194], [0.112, 5.865, 22.702], [8.772, 1.047, 18.816], [5.304, 7.191, 20.902], [1.861, 5.546, 24.517], [3.612, 5.866, 22.701], [1.859, 3.106, 24.456], [7.112, 5.867, 22.708], [8.07, 4.948, 15.746], [3.606, 3.136, 22.506], [0.11, 4.395, 24.086], [5.298, 9.702, 20.71], [0.112, 8.386, 22.516], [8.981, 4.515, 20.37], [0.136, 3.423, 20.34], [3.609, 4.396, 24.088], [5.361, 1.731, 22.995], [0.7, 4.413, 18.355], [5.465, 4.567, 20.565], [7.114, 9.649, 24.1], [5.336, 2.003, 20.873], [1.861, 1.731, 22.988], [6.996, 8.51, 20.395], [1.866, 8.357, 24.465], [8.861, 3.107, 24.46], [0.108, 3.137, 22.503], [1.943, 5.924, 19.176], [5.279, 6.123, 19.171], [0.144, 8.329, 20.396], [10.116, 10.011, 19.418], [7.111, 3.14, 22.509], [7.113, 0.617, 22.71], [8.864, 8.358, 24.473], [7.333, 8.349, 16.291], [4.822, 7.134, 15.522], [7.111, 4.396, 24.093], [7.263, 3.552, 20.447], [3.577, 8.687, 20.4], [8.814, 7.62, 20.843], [8.867, 0.3, 24.521], [0.607, 3.007, 16.92], [1.988, 1.948, 20.675], [1.866, 4.512, 20.656], [5.844, 0.544, 17.228], [1.309, 9.728, 17.404], [3.621, 8.389, 22.514], [0.42, 7.254, 18.694], [8.864, 6.985, 23.001], [2.113, 1.651, 17.449], [3.574, -0.196, 19.043], [1.985, 9.11, 14.831], [9.58, 5.27, 14.597], [0.355, 1.133, 15.497], [10.521, 6.643, 15.338], [3.845, 2.546, 16.714], [7.243, 4.118, 12.816], [5.861, 9.514, 14.794], [3.64, 4.816, 18.796], [6.622, 7.535, 18.763], [7.318, 3.735, 17.054], [7.04, -0.134, 16.016], [2.795, 6.947, 14.152], [9.814, 8.342, 16.88], [9.389, 0.398, 13.878], [1.459, 3.101, 11.898], [3.125, 1.088, 12.548], [9.508, 9.317, 14.662], [1.908, 0.108, 15.839], [7.011, 7.241, 13.965], [9.41, 5.369, 12.698], [8.628, -0.113, 17.16], [5.652, 3.241, 16.312], [4.233, 2.351, 18.617], [7.062, 2.351, 18.776]]}, "notes_on_the_results": {"known_limit": "Where our DFT code holds a lanthanide's 4f shell in the core, it uses pslibrary's PAW files with an added f projector. That projector was set by agreement with VASP, so a repeat in VASP isn't wholly independent. "}, "run_times": ["melt and quench of 2 cells with the learned potential PET-MAD, 64 runs (170 atoms): 3,091 to 5,997 s each on 4 vCPUs (AMD EPYC, Intel Xeon).", "r²SCAN relaxation in our DFT code, 128 runs (170 atoms): 136 to 836 s each on 16 vCPUs (AMD EPYC, Intel Xeon).", "HSE06 single point in our DFT code, 4 runs (170 atoms): 491 to 578 s each on 16 vCPUs (AMD EPYC)."]}